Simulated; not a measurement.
{"series": "ZrO2 with 4 Ti on cation sites, in a cell of 32 formula units, as a (001) film", "what_changes": "the strain", "about": "These values are gathered from the members' own records, and the series may have further members that aren't given here. A pair of members is compared in the methods that have both. The methods disagree on it if two put it in opposite orders, each by more than any stated margin, and it's otherwise too close to tell if one is within that margin. Signs are counted likewise. A percentage is null where the mean size is within the margin. Agreement between methods doesn't show that they're right.", "quantities": [{"quantity": "the monoclinic (P2₁/c) phase's energy over that of the polar phase in the film's named orientation, in meV per formula unit", "methods_and_checks": ["DFT, from structures that the learned potential PET-MAD proposed. Each semilocal functional has its own relaxations, and any other method is a single point on those of r²SCAN+rVV10. A film is a bulk cell, strained from its own composition's stress-free polar phase. This phase takes its lowest orientation on that plane in r²SCAN+rVV10, while the polar one that it's set against isn't turned. The other methods mostly keep that orientation, which needn't be their lowest. The nearest checks against measurements follow, for r²SCAN+rVV10. The tetragonal phase's energy over the monoclinic's at 0 K, against the heats of that change in hot HfO2 and ZrO2: 28% too high on 2 values (mark 30%); the change is 98% off. This missed our marks. Whether the dopants with which one lab found a high remanent polarisation (Y, La, Sr, Ba, Nd, Sm and Er) favour polar over monoclinic HfO2, at 6.25%, more than those with a low one (Al, Ga, In, Mg, Co and Ni): 42 of 42 pairs go the right way. This met our marks. The order within either group wasn't tested. Which way HfO2's phases move with more Y, Sr, Ba, Mg or Ce, against experiment: 5 of 6 go the right way. This met our marks. The wrong one is Mg's."], "members": [{"member": "-2%", "r²SCAN+rVV10": -33.9, "r²SCAN": -46.4, "PBEsol": -50.0, "LDA": -37.4, "HSE06": -56.4}, {"member": "0%", "r²SCAN+rVV10": -31.9, "r²SCAN": -38.0, "PBEsol": -50.8, "LDA": -41.6, "HSE06": -49.1}, {"member": "2%", "note": "The polar phase isn't kept in r²SCAN.", "r²SCAN+rVV10": -56.8, "PBEsol": -76.8, "LDA": -70.3, "HSE06": -78.4}], "agreement": {"margin": 2.0, "all methods": {"on_each_member's_sign": {"agree": 3, "disagree": 0}, "on_each_pair's_order": {"agree": 2, "disagree": 1}}, "PBEsol against r²SCAN+rVV10": {"on_each_member's_sign": {"agree": 3, "disagree": 0}, "on_each_pair's_order": {"agree": 2, "disagree": 0, "too_close_to_tell": 1}, "mean_difference": -18.3, "mean_absolute_difference_as_percent_of_the_mean_size": 44.9, "mean_absolute_difference_in_changes_between_members_as_percent_of_their_mean_size": 15.7}, "LDA against r²SCAN+rVV10": {"on_each_member's_sign": {"agree": 3, "disagree": 0}, "on_each_pair's_order": {"agree": 2, "disagree": 0, "too_close_to_tell": 1}, "mean_difference": -8.9, "mean_absolute_difference_as_percent_of_the_mean_size": 21.8, "mean_absolute_difference_in_changes_between_members_as_percent_of_their_mean_size": 40.2}, "HSE06 against r²SCAN+rVV10": {"on_each_member's_sign": {"agree": 3, "disagree": 0}, "on_each_pair's_order": {"agree": 2, "disagree": 0, "too_close_to_tell": 1}, "mean_difference": -20.4, "mean_absolute_difference_as_percent_of_the_mean_size": 50.0, "mean_absolute_difference_in_changes_between_members_as_percent_of_their_mean_size": 21.3}, "r²SCAN against r²SCAN+rVV10": {"on_each_member's_sign": {"agree": 2, "disagree": 0}, "on_each_pair's_order": {"agree": 0, "disagree": 0, "too_close_to_tell": 1}, "mean_difference": -9.3, "mean_absolute_difference_as_percent_of_the_mean_size": 28.3, "mean_absolute_difference_in_changes_between_members_as_percent_of_their_mean_size": null}}}, {"quantity": "the tetragonal (P4₂/nmc) phase's energy over that of the polar phase in the film's named orientation, in meV per formula unit", "methods_and_checks": ["DFT, from structures that the learned potential PET-MAD proposed. Each semilocal functional has its own relaxations, and any other method is a single point on those of r²SCAN+rVV10. A film is a bulk cell, strained from its own composition's stress-free polar phase. This phase takes its lowest orientation on that plane in r²SCAN+rVV10, while the polar one that it's set against isn't turned. The other methods mostly keep that orientation, which needn't be their lowest. The nearest checks against measurements follow, for r²SCAN+rVV10. The tetragonal phase's energy over the monoclinic's at 0 K, against the heats of that change in hot HfO2 and ZrO2: 28% too high on 2 values (mark 30%); the change is 98% off. This missed our marks. Whether the dopants with which one lab found a high remanent polarisation (Y, La, Sr, Ba, Nd, Sm and Er) favour polar over monoclinic HfO2, at 6.25%, more than those with a low one (Al, Ga, In, Mg, Co and Ni): 42 of 42 pairs go the right way. This met our marks. The order within either group wasn't tested. Which way HfO2's phases move with more Y, Sr, Ba, Mg or Ce, against experiment: 5 of 6 go the right way. This met our marks. The wrong one is Mg's."], "members": [{"member": "-2%", "r²SCAN+rVV10": 14.0, "r²SCAN": 12.5, "PBEsol": 14.6, "LDA": 3.9, "HSE06": 6.9}, {"member": "0%", "note": "Its own record lists a doubt. Of the Hf and Zr that could have eight bonds in the tetragonal cell, fewer keep them in r²SCAN (54%) and PBEsol (54%) than in r²SCAN+rVV10 (82%). So that cell has distorted there, and part of the difference between the functionals is one of structure.", "r²SCAN+rVV10": 8.0, "PBEsol": 10.1, "LDA": 10.3, "HSE06": 3.0}, {"member": "2%", "note": "The polar phase isn't kept in r²SCAN. Its own record lists a doubt. The cell that is listed as tetragonal is so only on average. It has distorted with the cell's own period, and only 39% of the Hf and Zr that could have eight bonds keep them. An undistorted tetragonal phase would lie higher. In r²SCAN, the tetragonal phase relaxed to a structure nearer to the monoclinic phase.", "r²SCAN+rVV10": -2.4, "PBEsol": -3.4, "LDA": -0.9, "HSE06": -5.2}]}, {"quantity": "the best-oriented polar phase's energy over that of the polar phase in the film's named orientation, in meV per formula unit", "methods_and_checks": ["DFT, from structures that the learned potential PET-MAD proposed. Each semilocal functional has its own relaxations, and any other method is a single point on those of r²SCAN+rVV10. A film is a bulk cell, strained from its own composition's stress-free polar phase. This phase takes its lowest orientation on that plane in r²SCAN+rVV10, while the polar one that it's set against isn't turned. The other methods mostly keep that orientation, which needn't be their lowest. The nearest checks against measurements follow, for r²SCAN+rVV10. The tetragonal phase's energy over the monoclinic's at 0 K, against the heats of that change in hot HfO2 and ZrO2: 28% too high on 2 values (mark 30%); the change is 98% off. This missed our marks. Whether the dopants with which one lab found a high remanent polarisation (Y, La, Sr, Ba, Nd, Sm and Er) favour polar over monoclinic HfO2, at 6.25%, more than those with a low one (Al, Ga, In, Mg, Co and Ni): 42 of 42 pairs go the right way. This met our marks. The order within either group wasn't tested. Which way HfO2's phases move with more Y, Sr, Ba, Mg or Ce, against experiment: 5 of 6 go the right way. This met our marks. The wrong one is Mg's."], "members": [{"member": "-2%", "r²SCAN+rVV10": -14.1, "r²SCAN": -6.4, "PBEsol": -15.8, "LDA": -21.2, "HSE06": -16.7}, {"member": "0%", "r²SCAN+rVV10": 0.0, "r²SCAN": 0.0, "PBEsol": 0.0, "LDA": 0.0, "HSE06": 0.0}, {"member": "2%", "note": "The polar phase isn't kept in r²SCAN.", "r²SCAN+rVV10": -11.6, "PBEsol": -10.6, "LDA": -11.0, "HSE06": -11.9}], "agreement": {"margin": 2.0, "all methods": {"on_each_member's_sign": {"agree": 2, "disagree": 0, "too_close_to_tell": 1}, "on_each_pair's_order": {"agree": 3, "disagree": 0}}, "PBEsol against r²SCAN+rVV10": {"on_each_member's_sign": {"agree": 2, "disagree": 0, "too_close_to_tell": 1}, "on_each_pair's_order": {"agree": 3, "disagree": 0}, "mean_difference": -0.233, "mean_absolute_difference_as_percent_of_the_mean_size": 10.5, "mean_absolute_difference_in_changes_between_members_as_percent_of_their_mean_size": 19.1}, "LDA against r²SCAN+rVV10": {"on_each_member's_sign": {"agree": 2, "disagree": 0, "too_close_to_tell": 1}, "on_each_pair's_order": {"agree": 3, "disagree": 0}, "mean_difference": -2.17, "mean_absolute_difference_as_percent_of_the_mean_size": 30.0, "mean_absolute_difference_in_changes_between_members_as_percent_of_their_mean_size": 54.6}, "HSE06 against r²SCAN+rVV10": {"on_each_member's_sign": {"agree": 2, "disagree": 0, "too_close_to_tell": 1}, "on_each_pair's_order": {"agree": 3, "disagree": 0}, "mean_difference": -0.967, "mean_absolute_difference_as_percent_of_the_mean_size": 11.3, "mean_absolute_difference_in_changes_between_members_as_percent_of_their_mean_size": 18.4}, "r²SCAN against r²SCAN+rVV10": {"on_each_member's_sign": {"agree": 1, "disagree": 0, "too_close_to_tell": 1}, "on_each_pair's_order": {"agree": 1, "disagree": 0}, "mean_difference": 3.85, "mean_absolute_difference_as_percent_of_the_mean_size": 54.6, "mean_absolute_difference_in_changes_between_members_as_percent_of_their_mean_size": 54.6}}}, {"quantity": "the polar phase's gap, in eV", "methods_and_checks": ["DFT, from structures that the learned potential PET-MAD proposed. Each semilocal functional has its own relaxations, and any other method is a single point on those of r²SCAN+rVV10. A film is a bulk cell, strained from its own composition's stress-free polar phase. The gap counts a defect's level. The nearest checks against measurements follow. The HSE06 gap, against a film of Hf0.5Zr0.5O2: 6% too high on 1 value (mark 10%). This met our marks."], "members": [{"member": "-2%", "r²SCAN+rVV10": 3.37, "r²SCAN": 3.35, "PBEsol": 2.98, "LDA": 3.0, "HSE06": 4.63}, {"member": "0%", "r²SCAN+rVV10": 3.35, "r²SCAN": 3.38, "PBEsol": 2.95, "LDA": 2.96, "HSE06": 4.61}, {"member": "2%", "note": "The polar phase isn't kept in r²SCAN.", "r²SCAN+rVV10": 3.51, "PBEsol": 3.07, "LDA": 2.99, "HSE06": 4.78}], "agreement": {"margin": 0.03, "all methods": {"on_each_member's_sign": {"agree": 3, "disagree": 0}, "on_each_pair's_order": {"agree": 0, "disagree": 0, "too_close_to_tell": 3}}, "PBEsol against r²SCAN+rVV10": {"on_each_member's_sign": {"agree": 3, "disagree": 0}, "on_each_pair's_order": {"agree": 2, "disagree": 0, "too_close_to_tell": 1}, "mean_difference": -0.41, "mean_absolute_difference_as_percent_of_the_mean_size": 12.0, "mean_absolute_difference_in_changes_between_members_as_percent_of_their_mean_size": 31.2}, "LDA against r²SCAN+rVV10": {"on_each_member's_sign": {"agree": 3, "disagree": 0}, "on_each_pair's_order": {"agree": 0, "disagree": 0, "too_close_to_tell": 3}, "mean_difference": -0.427, "mean_absolute_difference_as_percent_of_the_mean_size": 12.5, "mean_absolute_difference_in_changes_between_members_as_percent_of_their_mean_size": 93.7}, "HSE06 against r²SCAN+rVV10": {"on_each_member's_sign": {"agree": 3, "disagree": 0}, "on_each_pair's_order": {"agree": 2, "disagree": 0, "too_close_to_tell": 1}, "mean_difference": 1.26, "mean_absolute_difference_as_percent_of_the_mean_size": 37.0, "mean_absolute_difference_in_changes_between_members_as_percent_of_their_mean_size": 6.3}, "r²SCAN against r²SCAN+rVV10": {"on_each_member's_sign": {"agree": 2, "disagree": 0}, "on_each_pair's_order": {"agree": 0, "disagree": 0, "too_close_to_tell": 1}, "mean_difference": 0.005, "mean_absolute_difference_as_percent_of_the_mean_size": 0.7, "mean_absolute_difference_in_changes_between_members_as_percent_of_their_mean_size": null}}}, {"quantity": "the barrier to uniform reversal by the tetragonal structure, in meV per formula unit", "methods_and_checks": ["DFT, from structures that the learned potential PET-MAD proposed. Each semilocal functional has its own relaxations, and any other method is a single point on those of r²SCAN+rVV10. A film is a bulk cell, strained from its own composition's stress-free polar phase. A barrier is its top over the starting state, so it leaves out the larger climb from any lower structure on the way. Barriers have no measured values. The nearest checks against measurements follow, for r²SCAN+rVV10. The steepest slope of a uniform reversal's energy against its polarisation, on the route where it's least, against the coercive fields along c of (111) HfO2 films with Ce, Y or Zr: 7.7 times as large on 5 values (mark 50%). This missed our marks. Films switch by nuclei and moving walls."], "members": [{"member": "-2%", "r²SCAN+rVV10": 53.8, "r²SCAN": 51.3, "PBEsol": 51.5, "LDA": 44.8, "HSE06": 46.9}, {"member": "0%", "note": "Its own record lists a doubt. In r²SCAN the band by the tetragonal structure settled on another way than in r²SCAN+rVV10, so its top (23.5 meV per formula unit) isn't counted as this route's barrier.", "r²SCAN+rVV10": 38.3, "PBEsol": 37.7, "LDA": 42.4, "HSE06": 34.1}, {"member": "2%", "note": "No value, as the reversed state distorted past our own limits for counting it as that phase, or changed its variant."}], "agreement": {"margin": 2.0, "all methods": {"on_each_member's_sign": {"agree": 2, "disagree": 0}, "on_each_pair's_order": {"agree": 1, "disagree": 0}}, "PBEsol against r²SCAN+rVV10": {"on_each_member's_sign": {"agree": 2, "disagree": 0}, "on_each_pair's_order": {"agree": 1, "disagree": 0}, "mean_difference": -1.45, "mean_absolute_difference_as_percent_of_the_mean_size": 3.1, "mean_absolute_difference_in_changes_between_members_as_percent_of_their_mean_size": 11.0}, "LDA against r²SCAN+rVV10": {"on_each_member's_sign": {"agree": 2, "disagree": 0}, "on_each_pair's_order": {"agree": 1, "disagree": 0}, "mean_difference": -2.45, "mean_absolute_difference_as_percent_of_the_mean_size": 14.2, "mean_absolute_difference_in_changes_between_members_as_percent_of_their_mean_size": 84.5}, "HSE06 against r²SCAN+rVV10": {"on_each_member's_sign": {"agree": 2, "disagree": 0}, "on_each_pair's_order": {"agree": 1, "disagree": 0}, "mean_difference": -5.55, "mean_absolute_difference_as_percent_of_the_mean_size": 12.1, "mean_absolute_difference_in_changes_between_members_as_percent_of_their_mean_size": 17.4}}}, {"quantity": "the barrier to uniform reversal across the cation planes, in meV per formula unit", "methods_and_checks": ["DFT, from structures that the learned potential PET-MAD proposed. Each semilocal functional has its own relaxations, and any other method is a single point on those of r²SCAN+rVV10. A film is a bulk cell, strained from its own composition's stress-free polar phase. A barrier is its top over the starting state, so it leaves out the larger climb from any lower structure on the way. Barriers have no measured values. The nearest checks against measurements follow, for r²SCAN+rVV10. The steepest slope of a uniform reversal's energy against its polarisation, on the route where it's least, against the coercive fields along c of (111) HfO2 films with Ce, Y or Zr: 7.7 times as large on 5 values (mark 50%). This missed our marks. Films switch by nuclei and moving walls."], "members": [{"member": "-2%", "r²SCAN+rVV10": 85.2, "r²SCAN": 95.2, "PBEsol": 87.8, "LDA": 87.4, "HSE06": 109.4}, {"member": "0%", "r²SCAN+rVV10": 107.1, "r²SCAN": 125.9, "PBEsol": 109.0, "LDA": 102.7, "HSE06": 142.5}, {"member": "2%", "note": "The polar phase isn't kept in r²SCAN.", "r²SCAN+rVV10": 138.9, "PBEsol": 135.2, "LDA": 114.3, "HSE06": 192.1}], "agreement": {"margin": 2.0, "all methods": {"on_each_member's_sign": {"agree": 3, "disagree": 0}, "on_each_pair's_order": {"agree": 3, "disagree": 0}}, "PBEsol against r²SCAN+rVV10": {"on_each_member's_sign": {"agree": 3, "disagree": 0}, "on_each_pair's_order": {"agree": 3, "disagree": 0}, "mean_difference": 0.267, "mean_absolute_difference_as_percent_of_the_mean_size": 2.5, "mean_absolute_difference_in_changes_between_members_as_percent_of_their_mean_size": 11.7}, "LDA against r²SCAN+rVV10": {"on_each_member's_sign": {"agree": 3, "disagree": 0}, "on_each_pair's_order": {"agree": 3, "disagree": 0}, "mean_difference": -8.93, "mean_absolute_difference_as_percent_of_the_mean_size": 9.4, "mean_absolute_difference_in_changes_between_members_as_percent_of_their_mean_size": 49.9}, "HSE06 against r²SCAN+rVV10": {"on_each_member's_sign": {"agree": 3, "disagree": 0}, "on_each_pair's_order": {"agree": 3, "disagree": 0}, "mean_difference": 37.6, "mean_absolute_difference_as_percent_of_the_mean_size": 34.1, "mean_absolute_difference_in_changes_between_members_as_percent_of_their_mean_size": 54.0}, "r²SCAN against r²SCAN+rVV10": {"on_each_member's_sign": {"agree": 2, "disagree": 0}, "on_each_pair's_order": {"agree": 1, "disagree": 0}, "mean_difference": 14.4, "mean_absolute_difference_as_percent_of_the_mean_size": 15.0, "mean_absolute_difference_in_changes_between_members_as_percent_of_their_mean_size": 40.2}}}, {"quantity": "the barrier on the lowest free path found, in meV per formula unit", "methods_and_checks": ["DFT, from structures that the learned potential PET-MAD proposed. Each semilocal functional has its own relaxations, and any other method is a single point on those of r²SCAN+rVV10. A film is a bulk cell, strained from its own composition's stress-free polar phase. A barrier is its top over the starting state, so it leaves out the larger climb from any lower structure on the way. On a free path the rows of atoms needn't reverse in step, so its barrier depends on the cell's size. The main method is r²SCAN+rVV10. The other methods have only the saddle that is highest in the main one. Barriers have no measured values. The nearest checks against measurements follow, for r²SCAN+rVV10. The steepest slope of a uniform reversal's energy against its polarisation, on the route where it's least, against the coercive fields along c of (111) HfO2 films with Ce, Y or Zr: 7.7 times as large on 5 values (mark 50%). This missed our marks. Films switch by nuclei and moving walls."], "members": [{"member": "-2%", "note": "Its own record lists a doubt. In PET-MAD the free path passes through a structure 49 meV per formula unit below both polar states. The barrier that is given counts from the start, and the climb out of that structure is larger.", "r²SCAN+rVV10": 20.7, "r²SCAN": 22.2, "PBEsol": 18.6, "LDA": 21.6, "HSE06": 24.7}, {"member": "0%", "note": "Its own record lists a doubt. On the free path HSE06 has only a point at the r²SCAN+rVV10 top, and is much lower there. Its own top may lie elsewhere on that path and be higher.", "r²SCAN+rVV10": 16.8, "r²SCAN": 12.0, "PBEsol": 19.4, "LDA": 22.5, "HSE06": 8.8}, {"member": "2%", "note": "The polar phase isn't kept in r²SCAN. Its rows are in step at its top. Not every route had a reversed state to search towards. Its own record lists a doubt. In PET-MAD the free path passes through a structure 57 meV per formula unit below both polar states. The barrier that is given counts from the start, and the climb out of that structure is larger. The structure found as the free path's top lies no higher than an end of its path in PBEsol (0.0 meV per formula unit) and HSE06 (-0.9 meV per formula unit), so it's no top there, and isn't given as a barrier.", "r²SCAN+rVV10": 0.3, "LDA": 1.6}], "agreement": {"margin": 2.0, "all methods": {"on_each_member's_sign": {"agree": 2, "disagree": 0, "too_close_to_tell": 1}, "on_each_pair's_order": {"agree": 2, "disagree": 0, "too_close_to_tell": 1}}, "LDA against r²SCAN+rVV10": {"on_each_member's_sign": {"agree": 2, "disagree": 0, "too_close_to_tell": 1}, "on_each_pair's_order": {"agree": 2, "disagree": 0, "too_close_to_tell": 1}, "mean_difference": 2.63, "mean_absolute_difference_as_percent_of_the_mean_size": 20.9, "mean_absolute_difference_in_changes_between_members_as_percent_of_their_mean_size": 23.5}, "r²SCAN against r²SCAN+rVV10": {"on_each_member's_sign": {"agree": 2, "disagree": 0}, "on_each_pair's_order": {"agree": 1, "disagree": 0}, "mean_difference": -1.65, "mean_absolute_difference_as_percent_of_the_mean_size": 16.8, "mean_absolute_difference_in_changes_between_members_as_percent_of_their_mean_size": 161.5}, "PBEsol against r²SCAN+rVV10": {"on_each_member's_sign": {"agree": 2, "disagree": 0}, "on_each_pair's_order": {"agree": 0, "disagree": 0, "too_close_to_tell": 1}, "mean_difference": 0.25, "mean_absolute_difference_as_percent_of_the_mean_size": 12.5, "mean_absolute_difference_in_changes_between_members_as_percent_of_their_mean_size": 120.5}, "HSE06 against r²SCAN+rVV10": {"on_each_member's_sign": {"agree": 2, "disagree": 0}, "on_each_pair's_order": {"agree": 1, "disagree": 0}, "mean_difference": -2.0, "mean_absolute_difference_as_percent_of_the_mean_size": 32.0, "mean_absolute_difference_in_changes_between_members_as_percent_of_their_mean_size": 307.7}}}, {"quantity": "the polarisation that reverses by the tetragonal structure, in μC/cm²", "methods_and_checks": ["DFT, from structures that the learned potential PET-MAD proposed. Each semilocal functional has its own relaxations, and any other method is a single point on those of r²SCAN+rVV10. A film is a bulk cell, strained from its own composition's stress-free polar phase. The nearest checks against measurements follow, for r²SCAN+rVV10. The polarisation by the tetragonal route, against spontaneous ones inferred from Y-doped HfO2 films: 12% off on 3 values (mark 20%). This met our marks. That polarisation, against √3 times the remanent one of (111) HfO2 films with Ce, Y or Zr: 2.1 times as large on 5 values (mark 20%); the changes are 46% off; 2 of 2 go the right way. This missed our marks. A remanent value counts only the part of a film that is polar and switches."], "members": [{"member": "-2%", "r²SCAN+rVV10": 62.3, "r²SCAN": 59.2, "PBEsol": 63.1, "LDA": 64.7}, {"member": "0%", "r²SCAN+rVV10": 51.3, "r²SCAN": 45.5, "PBEsol": 53.2, "LDA": 57.5}, {"member": "2%", "note": "No value, as the reversed state distorted past our own limits for counting it as that phase, or changed its variant."}], "agreement": {"margin": 0.3, "all methods": {"on_each_member's_sign": {"agree": 2, "disagree": 0}, "on_each_pair's_order": {"agree": 1, "disagree": 0}}, "r²SCAN against r²SCAN+rVV10": {"on_each_member's_sign": {"agree": 2, "disagree": 0}, "on_each_pair's_order": {"agree": 1, "disagree": 0}, "mean_difference": -4.45, "mean_absolute_difference_as_percent_of_the_mean_size": 7.8, "mean_absolute_difference_in_changes_between_members_as_percent_of_their_mean_size": 24.5}, "PBEsol against r²SCAN+rVV10": {"on_each_member's_sign": {"agree": 2, "disagree": 0}, "on_each_pair's_order": {"agree": 1, "disagree": 0}, "mean_difference": 1.35, "mean_absolute_difference_as_percent_of_the_mean_size": 2.4, "mean_absolute_difference_in_changes_between_members_as_percent_of_their_mean_size": 10.0}, "LDA against r²SCAN+rVV10": {"on_each_member's_sign": {"agree": 2, "disagree": 0}, "on_each_pair's_order": {"agree": 1, "disagree": 0}, "mean_difference": 4.3, "mean_absolute_difference_as_percent_of_the_mean_size": 7.6, "mean_absolute_difference_in_changes_between_members_as_percent_of_their_mean_size": 34.5}}}, {"quantity": "the polarisation that reverses across the cation planes, in μC/cm²", "methods_and_checks": ["DFT, from structures that the learned potential PET-MAD proposed. Each semilocal functional has its own relaxations, and any other method is a single point on those of r²SCAN+rVV10. A film is a bulk cell, strained from its own composition's stress-free polar phase. The nearest checks against measurements follow, for r²SCAN+rVV10. The polarisation by the tetragonal route, against spontaneous ones inferred from Y-doped HfO2 films: 12% off on 3 values (mark 20%). This met our marks. That polarisation, against √3 times the remanent one of (111) HfO2 films with Ce, Y or Zr: 2.1 times as large on 5 values (mark 20%); the changes are 46% off; 2 of 2 go the right way. This missed our marks. A remanent value counts only the part of a film that is polar and switches."], "members": [{"member": "-2%", "r²SCAN+rVV10": 64.7, "r²SCAN": 66.9, "PBEsol": 64.5, "LDA": 65.1}, {"member": "0%", "r²SCAN+rVV10": 71.2, "r²SCAN": 76.9, "PBEsol": 69.8, "LDA": 67.3}, {"member": "2%", "note": "The polar phase isn't kept in r²SCAN.", "r²SCAN+rVV10": 83.4, "PBEsol": 81.3, "LDA": 75.5}], "agreement": {"margin": 0.3, "all methods": {"on_each_member's_sign": {"agree": 3, "disagree": 0}, "on_each_pair's_order": {"agree": 3, "disagree": 0}}, "PBEsol against r²SCAN+rVV10": {"on_each_member's_sign": {"agree": 3, "disagree": 0}, "on_each_pair's_order": {"agree": 3, "disagree": 0}, "mean_difference": -1.23, "mean_absolute_difference_as_percent_of_the_mean_size": 1.7, "mean_absolute_difference_in_changes_between_members_as_percent_of_their_mean_size": 10.2}, "LDA against r²SCAN+rVV10": {"on_each_member's_sign": {"agree": 3, "disagree": 0}, "on_each_pair's_order": {"agree": 3, "disagree": 0}, "mean_difference": -3.8, "mean_absolute_difference_as_percent_of_the_mean_size": 5.6, "mean_absolute_difference_in_changes_between_members_as_percent_of_their_mean_size": 44.4}, "r²SCAN against r²SCAN+rVV10": {"on_each_member's_sign": {"agree": 2, "disagree": 0}, "on_each_pair's_order": {"agree": 1, "disagree": 0}, "mean_difference": 3.95, "mean_absolute_difference_as_percent_of_the_mean_size": 5.8, "mean_absolute_difference_in_changes_between_members_as_percent_of_their_mean_size": 53.8}}}]}